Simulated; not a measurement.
{"formula": "LaPdSn3", "space_group": "Pmn2_1", "property": "electric field gradients and quadrupole couplings", "method": {"name": "r²SCAN", "program": "our DFT code", "known_error": "In our tests on 74 crystals, 83 quadrupole couplings of various elements lay typically 10% from the measured ones, and within 25% four times in five, though small ones can be far off."}, "notes": ["The gradients are for atoms at rest. Vzz is the tensor's principal value of largest size. A coupling is the size of eQVzz/h, for the isotope's tabulated quadrupole moment Q (Stone, IAEA, INDC(NDS)-0833, 2021). A site's number counts its element's sites in the structure's order.", "Spin–orbit coupling is left out, which can move the gradients at and beside Sn. In our tests it moved some heavy elements' by next to nothing, and Bi's in Bi₂Se₃ by over half.", "The gradient at Pd is what is left of large parts that cancel. In our repeats of gradients over 0.3 × 10²¹ V/m² that passed our other checks, our DFT code's and VASP's sizes differed by over a quarter at 3 of 36 sites of Pd and 12 of 55 of Pt."], "caution": "Some of these results are doubtful; see the notes after them.", "values": {"sites": {"La": {"Vzz_1e21_V_per_m2": -8.9, "asymmetry": 0.56, "Vzz_axis": "towards a neighbouring Pd", "isotope": "139La", "quadrupole_coupling_size_MHz": 44.3, "highest_NQR_line_MHz": 9.18}, "Pd": {"Vzz_1e21_V_per_m2": -4.36, "asymmetry": 0.07, "isotope": "105Pd", "quadrupole_coupling_size_MHz": 69.6, "highest_NQR_line_MHz": 20.9}, "Sn1": {"Vzz_1e21_V_per_m2": 17.8, "asymmetry": 0.84}, "Sn2": {"Vzz_1e21_V_per_m2": 19.6, "asymmetry": 0.73}}}, "structure": {"cell": {"a": 6.728, "b": 6.128, "c": 6.294}, "sites": [["La", "2a", 0, 0.14, 0], ["Pd", "2a", 0, 0.6066, 0.2437], ["Sn", "2a", 0, 0.905, 0.5422], ["Sn", "4b", 0.2402, 0.3235, 0.4402]], "relaxed_in": "r²SCAN", "starting_structure": "a calculated one from the Alexandria database"}, "ground_state": {"method": "r²SCAN", "program": "our DFT code", "energy_above_hull_meV_per_atom": 40, "magnetic_order": "none"}, "notes_on_the_results": {"notes": ["At Pd, Sn1 and Sn2, a coarser mesh of k-points may change the gradient by up to a quarter, or by 0.04 × 10²¹ V/m² where it is small.", "Where the asymmetry is near 1, Vzz's sign and axis say little.", "The remaining notes are on the crystal's structure and ground state.", "Another structure of this formula, one from OQMD in space group Cmmm, lies 40 meV per atom below the crystal."]}, "run_times": {"this_property": ["Our DFT code, r²SCAN single point with electric field gradients, 2 runs (10 atoms): 29 s (1,540 k-points) and 51 s (720 k-points) on 16 vCPUs."]}}